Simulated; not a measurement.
{"formula": "Zr2N2Te", "space_group": "Immm", "property": "refractive index and optical absorption", "method": {"name": "r²SCAN by independent particles, moved to HSE06's gap, without excitons, local fields, phonons or spin–orbit coupling", "program": "dft", "known_error": "In our tests on 54 crystals with direct gaps over 1.2 eV, it missed the refractive index measured below the gap by 3% on average, while Abbe numbers were about a quarter too high, and absorption near the edge was often only half the measured."}, "notes": ["If p, d or f levels of Te form a band edge, spin–orbit coupling mixes them, which can brighten a weak or forbidden transition, though not one that parity forbids, and can shrink the spread between polarisations.", "The onsets share the error of HSE06's gap. In our tests on 150 semiconductors to which it gave 1 to 4 eV, HSE06 missed the measured gap by 0.3 eV on average, and was up to about 1 eV too narrow in ionic ones."], "caution": "Some of these results are doubtful; see the notes after them.", "structure": {"cell": {"a": 3.742, "b": 4.121, "c": 12.75}, "sites": [["Zr", "4i", 0, 0, 0.1831], ["N", "4j", 0.5, 0, 0.2679], ["Te", "2b", 0, 0.5, 0.5]], "relaxed_in": "r²SCAN", "starting_structure": "a calculated one from the Alexandria database"}, "values": {"refractive_index_at_long_wavelengths": 2.94, "electronic_permittivity": 8.65, "refractive_index_at_589_nm": 3.27, "refractive_index_at_589_nm_by_polarisation": {"along a": 3.73, "along b": 2.82, "along c": 3.19}, "birefringence_at_long_wavelengths": 0.538, "birefringence_at_589_nm": 0.908, "abbe_number": null, "onset_of_direct_absorption_at_1_per_μm_eV": 1.88, "onset_above_band_gap_eV": 0.81, "onset_of_direct_absorption_at_10_per_μm_eV": 2.9, "direct_absorption_at_589_nm_per_μm": 1.1, "efficiency_of_an_ideal_solar_cell_0.5_μm_thick_by_direct_absorption_percent": 16.7}, "ground_state": {"method": "r²SCAN", "program": "dft", "energy_above_hull_meV_per_atom": 18, "magnetic_order": "none"}, "notes_on_the_results": {"notes": ["Every transition is moved up by 0.41 eV, which makes the least direct gap 1.28 eV, as in HSE06. The band gap in HSE06 is 1.08 eV, and without phonons nothing is absorbed between the two.", "The transition across r²SCAN's least direct gap, at Γ, is weak: its Kane energy 2|p|²/m is 0.51 eV, as a mean over polarisations (0.00 along a, 1.5 along b and 0.00 along c). The first transition at that point whose mean Kane energy is 1 eV or more lies 1.61 eV higher.", "Direct absorption that is under 1 per μm, but can still matter in a thick piece, begins at the least direct gap of 1.28 eV.", "Some polarisation reaches 1 per μm at 1.30 eV, and at 2.28 eV all of them do, a spread of 0.97 eV. By axis, it is first reached at 2.20 eV along a, 1.30 eV along b and 2.28 eV along c. In between, the strongest absorption falls back to 1.6 per μm, at 2.26 eV.", "Up to 8 eV, the mean ε₂, smoothed by 0.1 eV, has a peak of 17 at 4.0 eV.", "Light of 589 nm lies above the direct gap, so the index there is the real part of a complex one, which we haven't tested and which can change fast with the wavelength. The mean index rises by 0.3608 from 656 to 486 nm, for an Abbe number of 6.3, which doesn't count, since the crystal absorbs at or near those wavelengths.", "Sunlight (AM1.5G) offers 44.6 mA/cm² above the band gap of 1.08 eV, of which a film 500 nm thick on a mirror, with no reflection at its front, absorbs 23.6 by direct transitions. With only the radiative loss of a perfect absorber with that gap, a film's efficiency would be 16.7%.", "Spin–orbit coupling, which is left out, narrows the least direct gap by 0.08 eV, and may move the onsets by as much.", "The remaining notes are on the crystal's structure and ground state.", "The crystal lies 18 meV per atom above another structure of this formula, one built by analogy with a form of Zr₂N₂Se, in space group P6_3/mmc.", "Without spin–orbit coupling, a narrow gap in r²SCAN of a compound of Sb, Te, Hg or Tl can be too wide as well as too narrow."]}, "run_times": {"this_property": ["HSE06 single point with band energies (5 atoms, 147 k-points, bands at 6 k-points): 19 s on 16 vCPUs (Intel Xeon).", "r²SCAN single point with independent-particle optics (5 atoms, 392 k-points, 196-point k-mesh for the optics, 55 bands, k·p interpolation between the k-points): 33 s on 4 vCPUs (Intel Xeon).", "r²SCAN single point with independent-particle optics (5 atoms, 392 k-points, 1 k-point for the optics, 18 empty bands): 13 s on 4 vCPUs (Intel Xeon).", "Together these used 8.1 vCPU-minutes."]}}